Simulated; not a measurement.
{"property": "core-level binding energies and their shifts (XPS)", "surface": "bare α-Al₂O₃(0001)", "species": "H2S (hydrogen sulfide), after a reaction on the surface. It is split into SH (bonded to the surface's Al) and H (bonded to the surface's O). Within the adsorbate 1 S–H bond opened.", "structure_from": "r²SCAN+rVV10 in our DFT code relaxed it, after a search with a learned potential. That search was for the whole adsorbate and met this product on the way, so other products may lie lower, and the barrier to it wasn't calculated. In that functional it lies at -1.61 eV from the clean slab and the free adsorbate.", "series": ["Core levels of the products of the adsorption of the hydrides of Si, P, S and Cl on bare α-Al₂O₃(0001), changing the element", "Core levels of the products of the adsorption of the hydrides of group 16 on bare α-Al₂O₃(0001), changing the element", "Core levels of the products of the adsorption of H2S and the thiols, RSH, on bare α-Al₂O₃(0001), changing the group R", "Core levels of the products of the adsorption of H2S on bare oxides, changing the oxide", "Core levels of the products of the adsorption of H2S on bare Al₂O₃, changing its form and face", "Core levels of the products of the adsorption of H2S on α-Al₂O₃(0001), changing how the surface is ended"], "slab": "The slab was cut from the bulk crystal, with 4 Al–O₃–Al layers, of which the lowest is held. Its back is bare and relaxed. Here its cell has 56 Al, 84 O, S and 2 H in all, on 1.37 nm², which makes 0.73 of the added species per nm².", "definition": "A binding energy is the energy that takes one electron out of that atom's core shell, with the other electrons relaxed and the nuclei held, as in the main line of an X-ray photoelectron spectrum (XPS). It counts from the clean face's vacuum level, with the substrate's own lines held where they are on the clean face, as spectra are aligned in practice. A measured spectrum counts from the sample's Fermi level, and so lies several eV lower, so it's the distances between the lines here, the substrate's included, that compare with one. A shift is this line less the other, so that a positive one is a higher binding energy. Its initial-state part is the change in the depth of the shell's Kohn–Sham level without a hole, and its final-state part is the rest, which is negative where the hole is better screened. Satellites, multiplets and vibrations are left out.", "method": "Plane-wave PAW DFT in VASP 6.6.1, in r²SCAN, HSE06 and PBEsol, all on that one structure, with a cutoff of 450 eV, real-space projectors, Gaussian smearing of 0.05 eV, the Γ point, and the Coulomb kernel cut off across the vacuum. The PAW files are Al_GW, O, S_GW and H. Each energy is the difference of two self-consistent total energies, with and without the hole (ΔSCF). The hole is spherical and has no spin, and the rest of the core is frozen. The runs have no spin. The electron leaves the slab. Our own classical correction turns the thin slab, with a hole in every cell, into a thick solid with one hole. It treats the hole as a charge in a layered dielectric (after Komsa and Pasquarello, Phys. Rev. Lett. 110, 095505, 2013), whose permittivity is the slab's own answer to a field in r²SCAN. With a hole the bands' fillings are held, with few or no empty bands, so VASP's warnings of too few bands and of their order are expected. The energy is minimised until a step gains under 3 meV, or for at most 16 steps (twice, if those still gain over 30), in PBEsol from the ground state's orbitals, and then in each other functional from the last one's. That aims at the state which grows out of the ground state, though where the hole pulls an empty level down, electrons can drift into it. Charges are Bader's, from critic2, and count the hole's own. They're only a rough guide to a shift, since a hole makes its atom's basin swell, and the border between two atoms of one element moves easily. So a species' gain of Bader electrons overstates what the hole draws from the slab, most of all where its atom is bonded to the surface. A bond here is a distance within about 0.4 Å of the sum of two covalent radii.", "scale": "The calculation gives only differences, so each functional is made to match one measured line of each element, which no shift depends on: S 2p3/2 at 170.2 eV in H2S gas (as given by Jolly, 1980); Al 2p3/2 at 72.7 eV from the Fermi level in aluminium (as given by Preobrajenski et al., 2021), with HSE06 made to match r²SCAN on AlCl3 gas instead; O 1s at 539.9 eV in H2O gas (as given by Ozaki et al., 2016). ", "known_errors": "Our lab check was on OH, water and small molecules on oxides, half of them on TiO₂. r²SCAN missed 14 measured shifts between two lines of one element in one sample by 0.30 eV on average, or 11% of their mean size (HSE06 by 0.31 eV and PBEsol by 0.29 eV), and by 1.1 at most, and had the right sign in 14 of the 14 of 0.2 eV or more. It missed 4 distances between lines of unlike elements by 0.34 eV on average, or 0.16% (HSE06 by 0.26 eV and PBEsol by 0.53 eV), and by 0.5 at most. That met our own marks. It had no case like this one, with such a species on this sort of substrate, so these values' errors may be larger. The scale of Al is set in a metallic crystal, and carries over to other materials less well. On such scales r²SCAN's binding energies of gases were off from measurements by -0.1 to +0.1 eV for Sn, -1.2 to -0.3 eV for Ti, -1.1 to -0.3 eV for Cr, +0.3 to +0.4 eV for Fe and +0.2 to +0.9 eV for Co (at most 0.3%), and no other element was tested. A distance between such a line and another element's has that error too, and shifts between like compounds should be surer. On the molecules by which we chose the PAW files, r²SCAN's shifts differed on average from those of all-electron PySCF, whose whole core relaxes, by 0.29 eV for S (6%; 6 molecules; 0.05 eV in the final-state part alone), 0.15 eV for Al (6%; 6 molecules; 0.09 eV in the final-state part alone) and 0.03 eV for O (2%; 8 molecules; 0.05 eV in the final-state part alone). In tests on a few insulators and semiconductors, a line moved by 0.03 eV on average and 0.16 at most with the holes twice as far apart, at the same coverage (21 holes, in PBEsol); by 0.03 eV on average and 0.10 at most with a thicker slab (9 holes, in PBEsol); by 0.01 eV on average and 0.08 at most with a finer k-mesh (15 holes, in PBEsol); by 0.03 eV on average and 0.13 at most with a cutoff of 600 eV and exact projectors (9 holes, in r²SCAN). Between our thin slabs of one compound, the distance of the substrate's own lines from each other varies by up to about 0.4 eV (0.7 in SrTiO₃). No shift of a surface species from a free molecule was checked against measurements, and such a one also has the error of the face's vacuum level. The lines are for this coverage, and include the field of the species in the other cells. In three PBEsol tests outside metals, a quarter of the coverage moved a line by 0.14 to 0.37 eV, or 14 to 27% of the species' change to the vacuum level. A line also depends on its structure: bonds 0.02 Å shorter moved one molecule's Hf 4f by 0.22 eV.", "substrate": {"about": "Its own lines are of a hole on one atom near the clean slab's middle, which is only 3 Å under its outermost atoms, moved by their initial-state shifts to the mean of that element's atoms there.", "binding_energy_eV": {"Al 2p3/2": {"r²SCAN": 78.69, "HSE06": 78.57, "PBEsol": 78.47}, "O 1s": {"r²SCAN": 535.34, "HSE06": 535.24, "PBEsol": 535.46}}, "electronic_permittivity_in_the_slab's_middle_in_r²SCAN": 3.2, "change_of_the_vacuum_level_from_the_clean_face's_in_r²SCAN_eV": 0.57}, "lines": [{"line": "S 2p3/2", "atom": "S1", "which_is": "S in SH, bonded to H, and to Al of the surface", "atoms_like_it_with_itself": 1, "bond_lengths_ang": {"H": [1.34], "surface Al": [2.21]}, "height_over_the_clean_face's_outermost_heavy_atom_ang": 2.8, "binding_energy_eV": {"r²SCAN": 166.95, "HSE06": 166.94, "PBEsol": 167.03}, "shifts": [{"from": "free H2S's S bonded to 2 H", "eV": {"r²SCAN": -3.25, "HSE06": -3.26, "PBEsol": -3.17}, "initial-state_part_in_r²SCAN_eV": -1.64, "final-state_part_in_r²SCAN_eV": -1.61}], "in_r²SCAN": {"bader_charge_without_and_with_the_hole_e": [-0.72, -0.35], "species'_gain_of_bader_electrons_with_the_hole": 0.15, "correction_for_the_hole's_images_already_included_eV": 2.55}}, {"line": "Al 2p3/2", "atom": "Al2", "which_is": "surface Al bonded to 3 O, and to S of the species", "atoms_like_it_with_itself": 1, "bond_lengths_ang": {"O": [1.72, 1.72, 1.89], "species S": [2.21]}, "height_over_the_clean_face's_outermost_heavy_atom_ang": 0.6, "binding_energy_eV": {"r²SCAN": 78.39, "HSE06": 78.33, "PBEsol": 78.28}, "shifts": [{"from": "the substrate's own line", "eV": {"r²SCAN": -0.3, "HSE06": -0.25, "PBEsol": -0.19}, "initial-state_part_in_r²SCAN_eV": -0.53, "final-state_part_in_r²SCAN_eV": 0.23}], "in_r²SCAN": {"bader_charge_without_and_with_the_hole_e": [2.44, 2.76], "correction_for_the_hole's_images_already_included_eV": 2.33}}, {"line": "O 1s", "atom": "O3", "which_is": "surface O bonded to H and 3 Al", "atoms_like_it_with_itself": 1, "bond_lengths_ang": {"H": [0.97], "Al": [1.89, 1.89, 2.06]}, "height_over_the_clean_face's_outermost_heavy_atom_ang": -0.1, "binding_energy_eV": {"r²SCAN": 537.83, "HSE06": 537.75, "PBEsol": 537.81}, "shifts": [{"from": "the substrate's own line", "eV": {"r²SCAN": 2.49, "HSE06": 2.51, "PBEsol": 2.35}, "initial-state_part_in_r²SCAN_eV": 1.79, "final-state_part_in_r²SCAN_eV": 0.7}], "in_r²SCAN": {"bader_charge_without_and_with_the_hole_e": [-1.53, -0.96], "correction_for_the_hole's_images_already_included_eV": 2.22}}], "agreement_of_the_functionals": {"shifts_whose_sign_they_agree_on": 3, "shifts_whose_sign_they_disagree_on": 0, "their_mean_span": "0.12 eV, or 6% of the shifts' mean size"}, "clean_face's_top_atoms'_binding_energies_in_r²SCAN_eV": ["Al bonded to 3 O, 0.0 Å deep: 79.04", "O bonded to 3 Al, 0.1 Å deep: 535.48", "Al bonded to 6 O, 1.0 Å deep: 78.19", "Al bonded to 6 O, 1.3 Å deep: 78.65"], "structure": {"about": "In Å, with z along the outward normal. The atoms with lines are numbered, and the rest of the species and the slab's nearest atoms follow.", "cell_ang": [[12.576, 0.0, 0.0], [-6.288, 10.891, 0.0], [0.0, 0.0, 20.0]], "atoms": ["S1 0.00 0.00 0.00", "Al2 0.26 0.09 -2.20", "O3 -1.12 -1.04 -2.83", "H 0.65 -1.17 0.08", "H -1.68 -1.17 -2.05", "O 1.66 -0.59 -2.93", "O -0.14 1.59 -2.94", "Al -0.75 -2.62 -3.80", "Al -2.61 -0.50 -4.16", "O -2.80 0.92 -2.92", "O -3.70 -1.47 -2.93", "O -2.18 -2.12 -5.03", "O 0.30 -1.64 -5.03", "O 0.74 -3.03 -2.88", "O -1.89 -3.68 -2.90", "O -1.41 0.60 -5.07", "O 2.41 2.02 -2.90", "Al 2.79 0.50 -3.77", "Al -1.65 2.03 -3.76", "Al 1.01 2.55 -4.05", "Al -3.50 -3.15 -2.93", "O 1.44 0.99 -5.08", "Al 1.90 -2.06 -4.02", "Al 0.13 -0.01 -5.91"]}, "run_times": ["the ground state of a slab in VASP, in PBEsol and then r²SCAN and then HSE06, with its answer to a field (143 atoms): 1,584 s on 16 vCPUs (AMD EPYC).", "a core hole of a slab in VASP, in PBEsol and then r²SCAN and then HSE06, 3 runs (143 atoms): 927 to 1,052 s each on 16 vCPUs (AMD EPYC, Intel Xeon)."]}